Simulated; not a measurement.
{"formula": "ZnSb2Te", "space_group": "R3m", "property": "effective masses", "method": {"name": "r²SCAN+rVV10 without spin–orbit coupling or phonons, as the bare bands' conductivity masses, averaged over each edge's carriers at 300 K", "program": "The DFT code and BoltzTraP2 26.3.1", "known_error": "Our tests don't cover masses that fail their checks, or that are from a gap under 0.1 eV."}, "notes": ["The remaining notes are on the crystal's structure and ground state.", "Without spin–orbit coupling, a narrow gap in r²SCAN+rVV10 of a compound of Sb, Te, Hg or Tl can be too wide as well as too narrow."], "caution": "Some of these results are doubtful; see the notes after them.", "values": {"electron_mass_mₑ": null, "hole_mass_mₑ": null}, "structure": {"cell": {"a": 4.241, "c": 23.973}, "sites": [["Zn", "3a", 0, 0, 0], ["Sb", "3a", 0, 0, 0.1126], ["Sb", "3a", 0, 0, 0.8432], ["Te", "3a", 0, 0, 0.6296]], "relaxed_in": "r²SCAN+rVV10", "starting_structure": "a calculated one from the Alexandria database"}, "ground_state": {"method": "r²SCAN+rVV10", "program": "dft", "energy_above_hull_meV_per_atom": 89, "magnetic_order": "none"}, "notes_on_the_results": {"notes": ["Carrier masses, by BoltzTraP2 on the DFT code's bands in r²SCAN+rVV10 without spin–orbit coupling, whose gap is 0.08 eV. They are averaged over the carriers in all of a band edge's valleys at 300 K, with one relaxation time. Below, k is in the reciprocal axes of the conventional cell. The figures in these notes are only a guide, and aren't given as values.", "Electrons, whose edge lies at a point near k = (0, 0.32, 0.46): 0.25 mₑ in the ab plane and 0.18 along c, with a harmonic mean of 0.22. Their density-of-states mass, with all bands and valleys, is 0.97 mₑ. At the edge's own wavevector, the next band lies 1.39 eV higher. Among the states within 0.1 eV of the edge, that vertical distance falls to about 0.65 eV.", "Holes, whose edge lies at a point near k = (0.03, 0.03, 1.5): 0.28 mₑ in the ab plane and 0.14 along c, with a harmonic mean of 0.21. Their density-of-states mass, with all bands and valleys, is 0.64 mₑ. At the edge's own wavevector, the next band lies 1.03 eV lower. Among the states within 0.1 eV of the edge, that vertical distance falls to about 0.89 eV.", "With a gap under 0.1 eV the masses are unsure, since a slight error in the levels could close it, or change a light mass greatly."]}, "run_times": {"this_property": ["r²SCAN+rVV10 single point with band energies, 5 runs (4 atoms, 242 k-points): from 8 s (bands at 2 k-points) to 29 s (bands at 235 k-points) on 4 vCPUs (AMD EPYC), summing to 1.7 min.", "r²SCAN+rVV10 single point with band energies, 2 runs (4 atoms, 242 k-points, bands at 320 k-points): 9 to 11 s each on 16 vCPUs (AMD EPYC).", "BoltzTraP2, band interpolation and Boltzmann transport (4 atoms, 2 bands, 749 irreducible k-points): 30 s on 4 vCPUs (AMD EPYC).", "Together these used 14 vCPU-minutes."]}}